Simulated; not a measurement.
{"material": "amorphous Si₅₇Zr₂₂Mg₂₁ oxynitride with 5% N", "nominal_atomic_percent": {"Mg": 7.65, "N": 3.18, "O": 60.41, "Si": 20.75, "Zr": 8.01}, "how_its_cells_were_made": "The learned potential PET-MAD-S 1.6 cooled 6 melts of about 100 atoms (starting temperature 3700 to 4300 K) at 82 to 94 K/ps, with its pressure corrected to DFT's, to 45% of their starting temperature, and then to 300 K in a few ps. VASP, in r²SCAN+rVV10 without spin, then relaxed each glass's atoms and volume at 0 K. Springs kept the hot anions from pairing. So fast a quench leaves more disorder than a real glass has, and the composition may really crystallise or unmix.", "cell": "Number 6 of 6. One cell's values scatter about the glass's.", "atoms_in_the_cell": {"Mg": 8, "N": 4, "O": 62, "Si": 22, "Zr": 8}, "structure": {"method": "A learned potential's quench, last relaxed in r²SCAN+rVV10 by our DFT code.", "cubic_cell_side_angstrom": 11.092, "positions_angstrom": {"Mg": [[6.85, 6.91, 3.4], [7.96, 0.68, 4.35], [1.67, 4.01, 9.71], [2.2, 9.95, 2.76], [1.56, 6.45, 2.73], [3.44, 6.3, 11.09], [5.59, 9.08, 1.18], [4.04, 5.41, 4.73]], "N": [[7.1, 10.91, 8.39], [6.27, 5.84, 8.91], [0.23, 8.51, 10.14], [0.12, 11.09, 10.52]], "O": [[7.74, 6.54, 0.0], [2.29, 10.52, 6.41], [0.78, 1.69, 6.89], [7.74, 2.5, 5.23], [8.13, 11.08, 2.48], [4.05, 8.86, 5.23], [2.34, 0.4, 1.14], [4.79, 10.28, 7.22], [2.56, 10.61, 9.68], [6.78, 8.43, 9.54], [9.64, 11.03, 5.24], [3.14, 0.59, 3.56], [8.7, 6.33, 2.48], [2.08, 4.46, 7.64], [1.77, 7.06, 0.84], [4.88, 6.9, 3.73], [7.02, 2.64, 0.17], [7.19, 8.62, 2.34], [2.97, 8.49, 7.75], [0.71, 10.86, 3.79], [1.0, 2.95, 4.6], [9.07, 1.75, 7.43], [6.81, 10.44, 0.09], [8.74, 8.63, 6.71], [9.4, 2.06, 10.46], [7.74, 6.56, 5.17], [8.66, 6.24, 7.74], [3.7, 2.66, 1.98], [4.92, 0.45, 1.46], [1.21, 6.05, 9.61], [4.21, 9.23, 2.52], [2.3, 8.03, 3.51], [0.54, 7.72, 7.53], [1.13, 3.29, 1.99], [7.17, 4.57, 3.64], [1.63, 6.39, 5.71], [10.38, 6.36, 0.43], [3.27, 2.29, 6.03], [2.79, 4.46, 0.3], [7.12, 10.87, 5.85], [2.94, 4.99, 2.97], [5.2, 7.27, 0.15], [3.73, 5.94, 9.18], [4.75, 3.78, 7.83], [11.01, 3.52, 8.61], [4.24, 6.02, 6.71], [5.27, 3.61, 5.14], [9.61, 9.14, 3.45], [0.27, 8.87, 5.27], [9.76, 3.29, 3.37], [8.42, 4.3, 9.54], [9.69, 4.0, 6.02], [5.67, 1.62, 6.89], [0.12, 5.26, 3.47], [8.91, 4.29, 0.9], [10.11, 6.63, 5.6], [9.47, 9.33, 0.94], [7.4, 3.98, 7.24], [1.58, 2.0, 10.03], [8.98, 9.89, 9.61], [10.79, 10.72, 7.89], [6.48, 1.97, 3.21]], "Si": [[0.25, 3.61, 3.3], [1.73, 0.5, 10.68], [8.93, 5.91, 0.91], [10.58, 10.0, 4.42], [8.68, 7.09, 6.36], [3.91, 8.21, 3.73], [8.52, 3.0, 6.59], [6.44, 7.0, 10.22], [4.82, 5.39, 8.1], [7.33, 9.95, 9.72], [6.61, 3.21, 4.23], [7.71, 5.1, 8.38], [0.6, 7.0, 10.79], [8.45, 3.29, 10.79], [4.69, 2.81, 6.53], [0.41, 7.43, 5.94], [6.1, 0.08, 7.09], [3.56, 1.07, 2.08], [10.26, 9.7, 10.67], [3.55, 9.5, 6.61], [2.67, 3.89, 1.79], [8.55, 9.49, 2.26]], "Zr": [[6.76, 1.09, 1.32], [0.59, 3.61, 6.71], [9.19, 5.14, 4.08], [10.72, 1.58, 9.01], [8.86, 10.55, 7.19], [2.27, 6.46, 7.77], [1.19, 9.59, 8.58], [1.88, 1.05, 5.25]]}}, "density": {"method": "The volume that VASP's r²SCAN+rVV10 gave after the learned potential's quench.", "known_error": "It was 4% from the measured density (root mean square) in 45 oxide glasses and dense films.", "g_per_cm3": 3.15}, "thermal_conductivity": {"method": "Calculated by the harmonic theory of Allen and Feldman, in r²SCAN+rVV10 without spin, by our plane-wave PAW DFT code. That relaxed the cell's atoms again at its volume, to 0.003 eV/Å, and found its force constants by perturbation theory, at 500 eV and Γ. They were interpolated to 4×4×4 wavevectors, with the long-ranged forces of the Born charges. A mode's diffusivity sums its couplings to the others by the heat flux, and we gave that sum's delta function a Gaussian's standard deviation of 1.3 meV, which is four spacings of the lower half of the modes. The modes have Bose–Einstein statistics, and the structure is frozen at every temperature. Anharmonicity, the long free paths of sound waves, any electrons' heat and a film's interfaces are left out.", "known_error": "It usually reads low, and it failed its check on films. For about 55 bulk oxide glasses at room temperature, it gave a median 0.8 of the measured value, and 0.65 to 1.1 for eight in ten. About a quarter of those were measured as diffusivities, which we multiplied by our own heat capacities. For 19 oxide and nitride films the median was 0.8 too, but that range was 0.5 to 1.6, and it predicted the changes between one laboratory's films no better than assuming none. In–Zn and In–Ga–Zn oxides read 0.45 to 0.75, and no oxide of Hf or Zr could be checked. Other temperatures are nearly unchecked, and the cold values can be much lower still, as Si₃N₄'s was at 100 K.", "at_300_k_w_per_m_k": 0.888, "along_x_y_and_z_at_300_k_w_per_m_k": [0.909, 0.908, 0.845], "by_temperature_w_per_m_k": {"100 K": 0.438, "150 K": 0.615, "200 K": 0.737, "250 K": 0.824, "300 K": 0.888, "400 K": 0.972, "500 K": 1.02, "600 K": 1.06}}, "dielectric_response": {"method": "Perturbation theory in r²SCAN+rVV10 by our DFT code, on a shifted 2×2×2 mesh, with the ions' part from the harmonic modes at Γ. One soft mode can dominate that part in a cell.", "known_error": "These weren't themselves checked against measurements. In 356 oxide cells both constants were a median 2% above those of a method in VASP, whose static constant erred by about 25% against measured oxides. That one was 1.6 to 1.8 times too high for five of nine films with much La or Zr, and only 0.4 to 0.6 of the four highest measured constants, those of Nb₂O₅, SrTa₂O₆, LaLuO₃ and a bismuth borate.", "electronic_dielectric_constant": 2.87, "static_dielectric_constant": 7.64, "mean_born_charges_e": {"Mg": 2.11, "N": -2.15, "O": -1.89, "Si": 3.3, "Zr": 4.51}}, "run_times": ["r²SCAN+rVV10 relaxation, perturbation theory with a field and Allen–Feldman sums in our DFT code (104 atoms): 469 s on 16 vCPUs (AMD EPYC)."]}